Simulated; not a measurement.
{"formula": "Sr(IO3)2·H2O", "space_group": "C2/c", "property": "infrared spectrum", "method": {"name": "r²SCAN, from the harmonic vibrations at Γ and the Born charges", "program": "dft", "known_error": "In our tests of r²SCAN on 200 measured infrared and Raman lines of 41 crystals, half of the frequencies were within 1.6% and nine in ten within 7%, soft ones worst, but no intensity was compared with a measurement."}, "notes": ["By symmetry, the optical modes are 17Ag + 19Bg, seen in Raman spectra alone; and 16Au + 17Bu, seen in infrared spectra alone.", "Only a few kinds of bond are examined in naming a mode's motion, so it may also stretch others.", "The lines are at their harmonic, transverse frequencies, and a negative one is imaginary. Stability away from Γ wasn't calculated. Intensities are areas, averaged over directions and for a mole of the formula as it's written. A relative one has the largest as 100, and is null where symmetry forbids the line. Brackets give the direction of the field that is absorbed. Only the main shares of the kinetic energy are given.", "Harmonic stretches of bonds to H lie several per cent above the real ones.", "The values leave out spin–orbit coupling.", "The remaining notes are on the crystal's structure and ground state.", "The gap in r²SCAN is typically 20 to 30% too narrow, by our tests."], "caution": "Some of these results are doubtful; see the notes after them.", "structure": {"cell": {"a": 13.26, "b": 7.738, "c": 8.906, "beta": 133.09}, "sites": [["Sr", "4e", 0, 0.1589, 0.25], ["H", "8f", 0.0269, 0.2384, 0.8618], ["I", "8f", 0.1889, 0.4674, 0.704], ["O", "4e", 0, 0.8338, 0.25], ["O", "8f", 0.0816, 0.3372, 0.0926], ["O", "8f", 0.1437, 0.0667, 0.621], ["O", "8f", 0.183, 0.4132, 0.5001]], "relaxed_in": "r²SCAN", "starting_structure": "a measured one from the Crystallography Open Database"}, "values": {"infrared_active_lines": 33, "strongest_line_cm-1": 3588, "its_intensity_km_per_mol": 1496, "total_intensity_km_per_mol": 6997, "highest_polar_longitudinal_frequency_cm-1": 3606, "lines": [{"frequency_cm-1": -7, "symmetry": "Bg", "relative_intensity": null, "raman_active": true, "kinetic_energy": "O 59%, Sr 25%, I 15%"}, {"frequency_cm-1": 52, "symmetry": "Bg", "relative_intensity": null, "raman_active": true, "kinetic_energy": "O 47%, I 26%, Sr 26%"}, {"frequency_cm-1": 61, "symmetry": "Bu (⊥ b)", "relative_intensity": 4, "raman_active": false, "kinetic_energy": "O 59%, I 24%, Sr 16%"}, {"frequency_cm-1": 69, "symmetry": "Au (∥ b)", "relative_intensity": 0, "raman_active": false, "kinetic_energy": "I 60%, O 38%", "motion": "shifts IO₃ groups"}, {"frequency_cm-1": 69, "symmetry": "Ag", "relative_intensity": null, "raman_active": true, "kinetic_energy": "I 51%, O 26%, Sr 23%", "motion": "shifts IO₃ groups"}, {"frequency_cm-1": 74, "symmetry": "Bg", "relative_intensity": null, "raman_active": true, "kinetic_energy": "Sr 74%, I 17%"}, {"frequency_cm-1": 74, "symmetry": "Bu (⊥ b)", "relative_intensity": 9, "raman_active": false, "kinetic_energy": "O 68%, Sr 28%", "motion": "shifts H₂O groups"}, {"frequency_cm-1": 89, "symmetry": "Bu (⊥ b)", "relative_intensity": 0, "raman_active": false, "kinetic_energy": "I 37%, Sr 35%, O 27%"}, {"frequency_cm-1": 94, "symmetry": "Ag", "relative_intensity": null, "raman_active": true, "kinetic_energy": "I 63%, Sr 19%, O 18%", "motion": "shifts IO₃ groups"}, {"frequency_cm-1": 101, "symmetry": "Ag", "relative_intensity": null, "raman_active": true, "kinetic_energy": "I 70%, O 28%", "motion": "shifts IO₃ groups"}, {"frequency_cm-1": 102, "symmetry": "Au (∥ b)", "relative_intensity": 3, "raman_active": false, "kinetic_energy": "I 59%, Sr 27%", "motion": "shifts IO₃ groups"}, {"frequency_cm-1": 115, "symmetry": "Bg", "relative_intensity": null, "raman_active": true, "kinetic_energy": "I 57%, O 38%", "motion": "shifts IO₃ groups"}, {"frequency_cm-1": 116, "symmetry": "Ag", "relative_intensity": null, "raman_active": true, "kinetic_energy": "I 43%, Sr 41%, O 16%"}, {"frequency_cm-1": 120, "symmetry": "Bg", "relative_intensity": null, "raman_active": true, "kinetic_energy": "I 68%, O 32%", "motion": "shifts IO₃ groups"}, {"frequency_cm-1": 122, "symmetry": "Bu (⊥ b)", "relative_intensity": 3, "raman_active": false, "kinetic_energy": "O 68%, I 25%", "motion": "turns IO₃ groups"}, {"frequency_cm-1": 131, "symmetry": "Au (∥ b)", "relative_intensity": 4, "raman_active": false, "kinetic_energy": "Sr 37%, I 37%, O 25%"}, {"frequency_cm-1": 135, "symmetry": "Bg", "relative_intensity": null, "raman_active": true, "kinetic_energy": "O 65%, I 31%", "motion": "turns IO₃ groups"}, {"frequency_cm-1": 143, "symmetry": "Au (∥ b)", "relative_intensity": 0, "raman_active": false, "kinetic_energy": "O 96%", "motion": "turns IO₃ groups"}, {"frequency_cm-1": 154, "symmetry": "Bu (⊥ b)", "relative_intensity": 5, "raman_active": false, "kinetic_energy": "Sr 64%, I 22%"}, {"frequency_cm-1": 163, "symmetry": "Bg", "relative_intensity": null, "raman_active": true, "kinetic_energy": "O 44%, Sr 34%, I 20%"}, {"frequency_cm-1": 163, "symmetry": "Ag", "relative_intensity": null, "raman_active": true, "kinetic_energy": "O 89%", "motion": "turns IO₃ groups"}, {"frequency_cm-1": 164, "symmetry": "Bu (⊥ b)", "relative_intensity": 6, "raman_active": false, "kinetic_energy": "O 90%", "motion": "turns IO₃ groups"}, {"frequency_cm-1": 175, "symmetry": "Au (∥ b)", "relative_intensity": 0, "raman_active": false, "kinetic_energy": "O 83%, I 17%", "motion": "turns IO₃ groups"}, {"frequency_cm-1": 185, "symmetry": "Ag", "relative_intensity": null, "raman_active": true, "kinetic_energy": "O 98%", "motion": "turns IO₃ groups"}, {"frequency_cm-1": 187, "symmetry": "Bg", "relative_intensity": null, "raman_active": true, "kinetic_energy": "O 70%, Sr 26%"}, {"frequency_cm-1": 202, "symmetry": "Bu (⊥ b)", "relative_intensity": 2, "raman_active": false, "kinetic_energy": "O 84%"}, {"frequency_cm-1": 205, "symmetry": "Au (∥ b)", "relative_intensity": 3, "raman_active": false, "kinetic_energy": "O 87%", "motion": "turns IO₃ groups"}, {"frequency_cm-1": 213, "symmetry": "Bg", "relative_intensity": null, "raman_active": true, "kinetic_energy": "O 95%", "motion": "turns IO₃ groups"}, {"frequency_cm-1": 216, "symmetry": "Ag", "relative_intensity": null, "raman_active": true, "kinetic_energy": "O 92%", "motion": "turns IO₃ groups"}, {"frequency_cm-1": 253, "symmetry": "Bu (⊥ b)", "relative_intensity": 0, "raman_active": false, "kinetic_energy": "O 91%"}, {"frequency_cm-1": 255, "symmetry": "Bg", "relative_intensity": null, "raman_active": true, "kinetic_energy": "O 83%", "motion": "shifts H₂O groups"}, {"frequency_cm-1": 280, "symmetry": "Au (∥ b)", "relative_intensity": 3, "raman_active": false, "kinetic_energy": "O 77%", "motion": "shifts H₂O groups"}, {"frequency_cm-1": 287, "symmetry": "Ag", "relative_intensity": null, "raman_active": true, "kinetic_energy": "O 74%", "motion": "shifts H₂O groups"}, {"frequency_cm-1": 314, "symmetry": "Au (∥ b)", "relative_intensity": 14, "raman_active": false, "kinetic_energy": "O 89%", "motion": "bends IO₃ groups"}, {"frequency_cm-1": 316, "symmetry": "Ag", "relative_intensity": null, "raman_active": true, "kinetic_energy": "O 94%", "motion": "bends IO₃ groups"}, {"frequency_cm-1": 326, "symmetry": "Bu (⊥ b)", "relative_intensity": 13, "raman_active": false, "kinetic_energy": "O 87%", "motion": "bends IO₃ groups"}, {"frequency_cm-1": 335, "symmetry": "Bg", "relative_intensity": null, "raman_active": true, "kinetic_energy": "O 91%", "motion": "bends IO₃ groups"}, {"frequency_cm-1": 341, "symmetry": "Bu (⊥ b)", "relative_intensity": 1, "raman_active": false, "kinetic_energy": "O 93%", "motion": "bends IO₃ groups"}, {"frequency_cm-1": 349, "symmetry": "Bg", "relative_intensity": null, "raman_active": true, "kinetic_energy": "O 95%", "motion": "bends IO₃ groups"}, {"frequency_cm-1": 355, "symmetry": "Ag", "relative_intensity": null, "raman_active": true, "kinetic_energy": "O 94%", "motion": "bends IO₃ groups"}, {"frequency_cm-1": 370, "symmetry": "Au (∥ b)", "relative_intensity": 1, "raman_active": false, "kinetic_energy": "O 96%", "motion": "bends IO₃ groups"}, {"frequency_cm-1": 384, "symmetry": "Ag", "relative_intensity": null, "raman_active": true, "kinetic_energy": "O 89%", "motion": "bends IO₃ groups"}, {"frequency_cm-1": 387, "symmetry": "Bu (⊥ b)", "relative_intensity": 17, "raman_active": false, "kinetic_energy": "O 84%", "motion": "bends IO₃ groups"}, {"frequency_cm-1": 387, "symmetry": "Bg", "relative_intensity": null, "raman_active": true, "kinetic_energy": "O 84%", "motion": "bends IO₃ groups"}, {"frequency_cm-1": 390, "symmetry": "Au (∥ b)", "relative_intensity": 4, "raman_active": false, "kinetic_energy": "O 89%", "motion": "bends IO₃ groups"}, {"frequency_cm-1": 528, "symmetry": "Bu (⊥ b)", "relative_intensity": 20, "raman_active": false, "kinetic_energy": "H 93%", "motion": "turns H₂O groups"}, {"frequency_cm-1": 549, "symmetry": "Bg", "relative_intensity": null, "raman_active": true, "kinetic_energy": "H 87%", "motion": "turns H₂O groups"}, {"frequency_cm-1": 644, "symmetry": "Bu (⊥ b)", "relative_intensity": 26, "raman_active": false, "kinetic_energy": "H 92%", "motion": "turns H₂O groups"}, {"frequency_cm-1": 649, "symmetry": "Bg", "relative_intensity": null, "raman_active": true, "kinetic_energy": "H 89%", "motion": "turns H₂O groups"}, {"frequency_cm-1": 693, "symmetry": "Au (∥ b)", "relative_intensity": 2, "raman_active": false, "kinetic_energy": "H 82%, O 16%", "motion": "turns H₂O groups"}, {"frequency_cm-1": 698, "symmetry": "Ag", "relative_intensity": null, "raman_active": true, "kinetic_energy": "H 94%", "motion": "turns H₂O groups"}, {"frequency_cm-1": 717, "symmetry": "Ag", "relative_intensity": null, "raman_active": true, "kinetic_energy": "O 87%", "motion": "stretches I–O antisymmetrically"}, {"frequency_cm-1": 728, "symmetry": "Bg", "relative_intensity": null, "raman_active": true, "kinetic_energy": "O 84%", "motion": "stretches I–O"}, {"frequency_cm-1": 729, "symmetry": "Bu (⊥ b)", "relative_intensity": 50, "raman_active": false, "kinetic_energy": "O 85%", "motion": "stretches I–O antisymmetrically"}, {"frequency_cm-1": 737, "symmetry": "Au (∥ b)", "relative_intensity": 29, "raman_active": false, "kinetic_energy": "O 79%", "motion": "stretches I–O antisymmetrically"}, {"frequency_cm-1": 745, "symmetry": "Bu (⊥ b)", "relative_intensity": 61, "raman_active": false, "kinetic_energy": "O 89%", "motion": "stretches I–O"}, {"frequency_cm-1": 755, "symmetry": "Ag", "relative_intensity": null, "raman_active": true, "kinetic_energy": "O 89%", "motion": "stretches I–O"}, {"frequency_cm-1": 789, "symmetry": "Au (∥ b)", "relative_intensity": 2, "raman_active": false, "kinetic_energy": "O 84%", "motion": "stretches I–O"}, {"frequency_cm-1": 793, "symmetry": "Bg", "relative_intensity": null, "raman_active": true, "kinetic_energy": "O 87%", "motion": "stretches I–O"}, {"frequency_cm-1": 815, "symmetry": "Au (∥ b)", "relative_intensity": 6, "raman_active": false, "kinetic_energy": "O 91%", "motion": "stretches I–O"}, {"frequency_cm-1": 825, "symmetry": "Bu (⊥ b)", "relative_intensity": 24, "raman_active": false, "kinetic_energy": "O 90%", "motion": "stretches I–O"}, {"frequency_cm-1": 828, "symmetry": "Ag", "relative_intensity": null, "raman_active": true, "kinetic_energy": "O 90%", "motion": "stretches I–O"}, {"frequency_cm-1": 840, "symmetry": "Bg", "relative_intensity": null, "raman_active": true, "kinetic_energy": "O 89%", "motion": "stretches I–O"}, {"frequency_cm-1": 1609, "symmetry": "Ag", "relative_intensity": null, "raman_active": true, "kinetic_energy": "H 93%", "motion": "bends H₂O groups"}, {"frequency_cm-1": 1610, "symmetry": "Au (∥ b)", "relative_intensity": 4, "raman_active": false, "kinetic_energy": "H 93%", "motion": "bends H₂O groups"}, {"frequency_cm-1": 3524, "symmetry": "Ag", "relative_intensity": null, "raman_active": true, "kinetic_energy": "H 96%", "motion": "stretches O–H symmetrically"}, {"frequency_cm-1": 3525, "symmetry": "Au (∥ b)", "relative_intensity": 48, "raman_active": false, "kinetic_energy": "H 96%", "motion": "stretches O–H symmetrically"}, {"frequency_cm-1": 3588, "symmetry": "Bu (⊥ b)", "relative_intensity": 100, "raman_active": false, "kinetic_energy": "H 92%", "motion": "stretches O–H antisymmetrically"}, {"frequency_cm-1": 3590, "symmetry": "Bg", "relative_intensity": null, "raman_active": true, "kinetic_energy": "H 92%", "motion": "stretches O–H antisymmetrically"}]}, "ground_state": {"method": "r²SCAN", "program": "dft", "energy_above_hull_meV_per_atom": 5, "magnetic_order": "none"}, "notes_on_the_results": {"notes": ["The Born charges, as means over directions and each element's atoms, are 2.76 for Sr, 0.57 for H, 3.37 for I and −1.52 for O. A line's dipole needn't follow from the mean Born charges, since their principal values run from 0.26 to 1.04 for H, from 2.26 to 3.98 for I and from −2.71 to −0.92 for O.", "The lowest vibration at Γ, at 7i cm⁻¹, is too near zero to tell whether the crystal would distort."]}, "run_times": {"this_property": ["r²SCAN DFPT Γ-point phonons, permittivity and Born charges with their ground state (24 atoms, 3×3×3 k-mesh, further k-points of its own for the field's response): 40 s on 16 vCPUs (AMD EPYC)."]}}